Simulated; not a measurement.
{"formula": "YN", "space_group": "Fm-3m", "property": "phonon-limited carrier mobility", "of": {"carriers": "electrons"}, "method": {"name": "Iterated Boltzmann equation with all phonons and electron–phonon matrix elements in PBEsol at the structure given, dipoles and quadrupoles included, on bands that our own script fitted to HSE06's, without spin–orbit coupling", "program": "ABINIT 10.8.3, and our DFT code for HSE06's bands", "known_error": "It leaves out defects, dopants and two-phonon scattering, and in our tests on ten mobilities it gave 0.7 to 3.2 times the measured value, and typically 1.7 times."}, "caution": "Some of these results are doubtful; see the notes after them.", "values": {"drift_mobility_300K_cm2_per_V_s": 610, "weighted_mobility_300K_cm2_per_V_s": 330, "diffusion_coefficient_300K_cm2_per_s": 16, "momentum_relaxation_time_300K_fs": 86, "acoustic_branches_share_of_resistance_to_nearest_5_percent": 5, "conductivity_mass_300K_in_electron_masses": 0.25, "density_of_states_mass_of_all_valleys_300K_in_electron_masses": 0.67, "effective_density_of_states_300K_1e19_per_cm3": 1.4, "modelled_seebeck_coefficient_at_1e18_per_cm3_300K_microvolt_per_K": -390, "modelled_highest_power_factor_300K_microwatt_per_cm_K2": 35, "electronic_permittivity": 9.5, "static_permittivity": 85.8, "highest_phonon_energy_meV": 71}, "structure": {"cell": {"a": 4.896}, "sites": [["Y", "4a", 0, 0, 0], ["N", "4b", 0.5, 0.5, 0.5]], "relaxed_in": "r²SCAN", "starting_structure": "a measured one from the Crystallography Open Database"}, "ground_state": {"method": "r²SCAN", "program": "our DFT code", "energy_above_hull_meV_per_atom": 0, "magnetic_order": "none"}, "notes_on_the_results": {"notes": ["The power factor isn't converged with the carriers' mesh of wavevectors.", "The electrons lie in three valleys at X.", "The permittivities are PBEsol's, with its gap widened by 0.99 eV, as much as HSE06 widens it between PBEsol's edges. 1/ε∞ − 1/ε₀, together with the polar phonons' energy, sets how strongly those of long wavelength scatter. At shorter wavelengths the scattering keeps more of PBEsol's own screening.", "The Seebeck coefficient and the power factor are from a model with these carriers alone, in which the conductivity is a power of the energy, fitted to the Boltzmann equation's solution. The power factor is the highest within the doping that the model covers, at about 10¹⁹ per cm³. The model leaves out scattering by dopants, screening by their carriers, and phonon drag. In our tests on 19 samples of seven crystals, within the doping that it covers, it gave 0.3 to 1.4 times the measured Seebeck coefficients, and typically 0.8 times. It gave 1.2 to 6 times four measured power factors. With a third as many wavevectors the power factor is 42% higher, so it isn't converged and is probably too high.", "With PBEsol's own bands (conductivity mass 0.17 mₑ) and electronic permittivity (12.9), the mobility would be about 1.7 times as high. With a third as many wavevectors for the carriers, the mobility is 11% higher, so a finer mesh would probably lower it further.", "PBEsol's direct gap at the edge is only 0.51 eV, so it mixes the valence and conduction states too much, which tends to make the mobility too high.", "So large a static permittivity rests on soft harmonic phonons, in a functional that didn't relax the structure, and may be far off. Seven such crystals got 0.5 to 4.7 times their measured values, and typically 1.2 times.", "The remaining notes are on the crystal's structure and ground state.", "At its size, the gap in r²SCAN is typically 20 to 40% too narrow, by our tests, and can be under half the real one."]}, "run_times": {"this_property": ["ABINIT, PBEsol search for band valleys with its ground state (2 atoms): 37 s on 32 vCPUs (AMD EPYC).", "ABINIT, PBEsol DFPT electron–phonon coupling with its ground state and iterative Boltzmann mobilities (2 atoms, 5×5×5 q-mesh, k-meshes up to 70×70×70 near the band edge): 12 min on 32 vCPUs (AMD EPYC)."]}}